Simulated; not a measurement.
{"series": "5.41 guests per nm² at the asymmetric 52.2° boundary (3 -4 0)/(2 -11 10) (Σ75) of Ir (fcc)", "what_changes": "the guest", "about": "These values are gathered from the members' own records, and the series may have further members that aren't given here. A pair of members is compared in the methods that have both. The methods disagree on it if two put it in opposite orders, each by more than any stated margin, and it's otherwise too close to tell if one is within that margin. Signs are counted likewise. A percentage is null where the mean size is within the margin. Agreement between methods doesn't show that they're right.", "quantities": [{"quantity": "the added specific resistance at 300 K, in fΩ m²", "methods_and_checks": ["Plane-wave DFT, of one flat boundary in a small repeat, which r²SCAN relaxed from learned potentials' proposals. Clean, it has about 0.59 fΩ m² in r²SCAN. A resistance is from the Landauer transmission, and leaves out the perfect crystals' ballistic one. We found no usable measurement of what a known amount of an impurity adds to a boundary's resistance. On elemental metals' clean boundaries this method missed its lab check, as in earlier studies, since real polycrystals resisted up to several times as much. These energies haven't been compared with measurements."], "members": [{"member": "C", "note": "The host has changed its form, which the added resistance includes. With the guests taken out again, r²SCAN relaxes it to 1.02 eV a repeat above the clean form, where it has 0.628 fΩ m² against the clean form's 0.587.", "r²SCAN": 0.122, "PBEsol": 0.12, "LAK": 0.125, "PBEsol+SOC": 0.117}, {"member": "O", "note": "The host has changed its form, which the added resistance includes. With the guests taken out again, r²SCAN relaxes it to 3.95 eV a repeat above the clean form, where it has 0.662 fΩ m² against the clean form's 0.587. Fewer than two of the independent searches ended on a form that r²SCAN puts within 0.03 J/m² of this one, so a lower one may well exist.", "r²SCAN": 0.129, "PBEsol": 0.113, "LAK": 0.146, "PBEsol+SOC": 0.119}], "agreement": {"margin": 0.009, "all methods": {"on_each_member's_sign": {"agree": 2, "disagree": 0}, "on_each_pair's_order": {"agree": 0, "disagree": 0, "too_close_to_tell": 1}}, "PBEsol against r²SCAN": {"on_each_member's_sign": {"agree": 2, "disagree": 0}, "on_each_pair's_order": {"agree": 0, "disagree": 0, "too_close_to_tell": 1}, "mean_difference": -0.009, "mean_absolute_difference_as_percent_of_the_mean_size": 7.2, "mean_absolute_difference_in_changes_between_members_as_percent_of_their_mean_size": null}, "LAK against r²SCAN": {"on_each_member's_sign": {"agree": 2, "disagree": 0}, "on_each_pair's_order": {"agree": 0, "disagree": 0, "too_close_to_tell": 1}, "mean_difference": 0.01, "mean_absolute_difference_as_percent_of_the_mean_size": 8.0, "mean_absolute_difference_in_changes_between_members_as_percent_of_their_mean_size": null}, "PBEsol+SOC against r²SCAN": {"on_each_member's_sign": {"agree": 2, "disagree": 0}, "on_each_pair's_order": {"agree": 0, "disagree": 0, "too_close_to_tell": 1}, "mean_difference": -0.0075, "mean_absolute_difference_as_percent_of_the_mean_size": 6.0, "mean_absolute_difference_in_changes_between_members_as_percent_of_their_mean_size": null}}}, {"quantity": "the segregation energy from the bulk, in eV for each guest, which favours the boundary if negative", "methods_and_checks": ["Plane-wave DFT, of one flat boundary in a small repeat, which r²SCAN relaxed from learned potentials' proposals. Clean, it has about 0.59 fΩ m² in r²SCAN. A resistance is from the Landauer transmission, and leaves out the perfect crystals' ballistic one. We found no usable measurement of what a known amount of an impurity adds to a boundary's resistance. On elemental metals' clean boundaries this method missed its lab check, as in earlier studies, since real polycrystals resisted up to several times as much. These energies haven't been compared with measurements."], "members": [{"member": "C", "note": "The host has changed its form, which the added resistance includes. With the guests taken out again, r²SCAN relaxes it to 1.02 eV a repeat above the clean form, where it has 0.628 fΩ m² against the clean form's 0.587.", "r²SCAN": -1.81, "PBEsol": -1.69, "RPBE": -1.58}, {"member": "O", "note": "The host has changed its form, which the added resistance includes. With the guests taken out again, r²SCAN relaxes it to 3.95 eV a repeat above the clean form, where it has 0.662 fΩ m² against the clean form's 0.587. Fewer than two of the independent searches ended on a form that r²SCAN puts within 0.03 J/m² of this one, so a lower one may well exist.", "r²SCAN": -2.38, "PBEsol": -2.59, "RPBE": -2.3}], "agreement": {"margin": 0.1, "all methods": {"on_each_member's_sign": {"agree": 2, "disagree": 0}, "on_each_pair's_order": {"agree": 1, "disagree": 0}}, "PBEsol against r²SCAN": {"on_each_member's_sign": {"agree": 2, "disagree": 0}, "on_each_pair's_order": {"agree": 1, "disagree": 0}, "mean_difference": -0.045, "mean_absolute_difference_as_percent_of_the_mean_size": 7.9, "mean_absolute_difference_in_changes_between_members_as_percent_of_their_mean_size": 57.9}, "RPBE against r²SCAN": {"on_each_member's_sign": {"agree": 2, "disagree": 0}, "on_each_pair's_order": {"agree": 1, "disagree": 0}, "mean_difference": 0.155, "mean_absolute_difference_as_percent_of_the_mean_size": 7.4, "mean_absolute_difference_in_changes_between_members_as_percent_of_their_mean_size": 26.3}}}]}